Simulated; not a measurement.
{"formula": "Pt(SO4)2", "space_group": "C2/m", "property": "lattice thermal conductivity", "of": {"temperature_K": 600}, "method": {"name": "the phonons' Boltzmann equation with three-phonon, four-phonon and isotope scattering, and wave-like tunnelling between branches, on forces from r²SCAN+rVV10", "program": "The DFT code, and phono3py 4.13, with our own scripts for the force constants, the four-phonon rates and the isotopes' scattering", "known_error": "In our test of r²SCAN+rVV10 near 300 K on 14 crystals of layers or chains, and none of molecules, it was typically a factor of 1.4 from the measured value, and mostly too high. Our first tests had four-phonon rates from the quartic constants alone. With this record's method, on r²SCAN's or r²SCAN+rVV10's forces from the DFT code, 68 crystals' conductivities near 300 K lay a median of 12% above their measured values, and missed them by a factor of 1.3 on average. Most of those have no molecular ion."}, "notes": ["The crystal is taken as perfectly ordered, and any mixing of its elements on one kind of site, as in a solid solution, would usually lower the conductivity, and greatly if their masses differ widely.", "The conductivity is a mean over directions, for the perfect lattice as it is at 0 K, whether or not that survives to this temperature.", "The force constants were fitted to the forces in 128 randomly displaced supercells, with Born charges found by perturbation theory with r²SCAN.", "The strongest bonds set the cubic forces' share, which says little of a loosely held atom.", "The carriers' medians are weighted by the heat that each mode carries, and that of the free path needn't be the product of the other two. These medians follow whichever modes still carry the heat, so more scattering can raise them.", "The carriers' speed along a direction is only its part that way, and the figures that name no direction are of the mean.", "Branches are counted from the lowest at each wavevector.", "The phonons' mesh has 770 wavevectors, and a listed mode's share of the heat is that of all its equivalent wavevectors together. The modes nearest Γ also stand for the longer waves that the mesh misses, so their shares, and those of the lowest frequencies, depend on the mesh.", "Tunnelling between branches is in the conductivity, and is left out of the shares of the heat and of the medians.", "An element's sites are numbered in the order in which the structure lists them.", "Wavevectors q are in the reciprocal axes of the conventional cell.", "The values leave out spin–orbit coupling.", "The remaining notes are on the crystal's structure and ground state.", "In our tests on compounds of Rh, Ir, Pd, Pt or Au with oxygen or a halogen, the gap in r²SCAN+rVV10 was typically 30 to 50% narrower than HSE06's, which may itself be too wide."], "caution": "The crystal's structure or ground state is in some doubt; see the notes after the results.", "values": {"conductivity_W_per_m_K": 3.0, "conductivity_by_axis_W_per_m_K": {"a": 1.2, "b": 0.42, "c": 7.7}, "principal_conductivities_W_per_m_K": [0.42, 0.86, 7.7], "isotopically_pure_conductivity_W_per_m_K": 3.0, "conductivity_in_100_nm_grains_W_per_m_K": 2.7, "conductivity_by_axis_within_one_100_nm_grain_W_per_m_K": {"a": 1.1, "b": 0.39, "c": 6.8}, "frequency_below_which_heat_is_carried_in_100_nm_grains_cm-1": {"50%": 74, "90%": 366}, "percent_of_heat_by_the_lowest_three_branches_in_100_nm_grains": 56, "lattice_thermal_diffusivity_mm2_per_s": 1.1, "isochoric_heat_capacity_MJ_per_m3_K": 2.75, "heat_carriers": {"median_free_path_nm": 8.0, "median_speed_km_per_s": 2.5, "median_lifetime_ps": 2.6, "percent_of_heat_capacity_that_carries_half_the_heat": 3.0}, "heat_carriers_along_the_best_direction": {"median_speed_km_per_s": 2.7, "median_lifetime_ps": 2.6, "percent_of_heat_capacity_that_carries_half_the_heat": 2.5}, "heat_carriers_along_the_worst_direction": {"median_speed_km_per_s": 1.0, "median_lifetime_ps": 2.8, "percent_of_heat_capacity_that_carries_half_the_heat": 0.65}, "frequency_below_which_heat_is_carried_cm-1": {"50%": 72, "90%": 340}, "percent_of_heat_by_frequency_cm-1": {"0 to 100": 61, "100 to 200": 19, "200 to 300": 7, "300 to 400": 6, "400 to 500": 0, "500 to 600": 1, "600 to 700": 2, "over 700": 5}, "percent_of_heat_by_branch": {"1": 14, "2": 16, "3": 30, "4": 10, "5": 5, "6": 3, "7 to 33": 23}, "modes_that_carry_the_most_heat": [{"branch": 3, "at": "q = (0, 0, 1/11)", "equivalent_wavevectors": 2, "frequency_cm-1": 36, "speed_km_per_s": 5.3, "lifetime_ps": 19, "percent_of_heat": 3.0}, {"branch": 3, "at": "q = (0, 1/7, 1/11)", "equivalent_wavevectors": 4, "frequency_cm-1": 38, "speed_km_per_s": 4.9, "lifetime_ps": 9.7, "percent_of_heat": 2.4}, {"branch": 3, "at": "q = (1/5, 0, −1/11)", "equivalent_wavevectors": 2, "frequency_cm-1": 37, "speed_km_per_s": 4.9, "lifetime_ps": 15, "percent_of_heat": 2.0}, {"branch": 3, "at": "q = (1/5, 1/7, −1/11)", "equivalent_wavevectors": 4, "frequency_cm-1": 40, "speed_km_per_s": 4.4, "lifetime_ps": 7.8, "percent_of_heat": 1.5}, {"branch": 3, "at": "q = (1/5, 1/7, −2/11)", "equivalent_wavevectors": 4, "frequency_cm-1": 71, "speed_km_per_s": 4.9, "lifetime_ps": 5.8, "percent_of_heat": 1.1}, {"branch": 3, "at": "q = (0, 1/7, 2/11)", "equivalent_wavevectors": 4, "frequency_cm-1": 72, "speed_km_per_s": 4.9, "lifetime_ps": 4.9, "percent_of_heat": 0.9}, {"branch": 3, "at": "q = (1/5, 1/7, 1/11)", "equivalent_wavevectors": 4, "frequency_cm-1": 43, "speed_km_per_s": 4.5, "lifetime_ps": 4.9, "percent_of_heat": 0.9}, {"branch": 3, "at": "q = (1/5, 0, −2/11)", "equivalent_wavevectors": 2, "frequency_cm-1": 70, "speed_km_per_s": 5.1, "lifetime_ps": 6.7, "percent_of_heat": 0.7}], "heat_capacity_weighted_anharmonic_linewidth_percent_of_frequency": 2.6, "cubic_forces_at_classical_thermal_displacements_percent_of_harmonic": 18, "four_phonon_percent_of_heat_carrying_phonons_scattering": 13, "tunnelling_percent_of_conductivity": 8}, "structure": {"cell": {"a": 9.608, "b": 6.564, "c": 4.546, "beta": 100.89}, "sites": [["Pt", "2a", 0, 0, 0], ["S", "4i", 0.1972, 0, 0.6567], ["O", "4i", 0.1746, 0, 0.3194], ["O", "4i", 0.3455, 0, 0.7639], ["O", "8j", 0.115, 0.1759, 0.765]], "relaxed_in": "r²SCAN+rVV10", "starting_structure": "a calculated one from the Alexandria database"}, "ground_state": {"method": "r²SCAN+rVV10", "program": "dft", "energy_above_hull_meV_per_atom": 0, "magnetic_order": "none"}, "notes_on_the_results": {"notes": ["The isotopes' scattering is by Tamura's formula, with each atom's density of modes from our own sum over 30,303 wavevectors, in place of phono3py's widths.", "The four-phonon rates are our own sum of the golden rule. Beside the quartic constants, their amplitude has the cubic ones in second order, which cancel much of the quartic term where stiff bonds swing.", "Resonances, which the three-phonon rates already count, are subtracted from the four-phonon ones, and a rate that then falls below zero is set to zero.", "The direction of the lowest principal value lies along b.", "Across weak bonds the value is the least sure: in three layered crystals, other random supercells moved it by 11 to 24%, and the ratio of the best direction to the worst by up to 37%. The middle principal value, 0.86, may be too high, since 22% of it is tunnelling between modes, which this method overestimates across weakly bound chains or molecules.", "The conductivity would be 19% higher without four-phonon scattering, and 15% lower in the relaxation-time approximation.", "Our own correction for the longest sound waves, which phono3py's mesh samples poorly, gives 6% of the conductivity.", "The grains' walls are taken to scatter every phonon. The conductivity in grains includes 0.24 W/(m K) of tunnelling, which was calculated again with the walls' scattering added to the modes' widths. The values by axis within one grain include tunnelling.", "Tunnelling isn't calculated again for the mean values without four-phonon scattering and with one isotope of each element, but is held at 0.24 W/(m K).", "By the fitted force constants, the lowest optical mode at Γ is 87 cm⁻¹, moving the atoms mostly along b, with 75% of its kinetic energy on O (46% on O2 and 23% on O3) and 25% on S; and the lowest mode of the waves that double the cell, at q = (1/2, 1/2, 0), is 19 cm⁻¹, with 52% of its kinetic energy on Pt, 32% on O (16% on O3) and 16% on S. Under 40 cm⁻¹ the fit can be off by tens of cm⁻¹, and can hide a weak instability. A mode can be low because its atoms are heavy, so these shares needn't show which atom is held most loosely.", "A separate calculation of its harmonic spectrum, by frozen waves, found no imaginary mode at its own wavevectors.", "The remaining notes are on the crystal's structure and ground state.", "Learned potentials relaxed some other structures of this formula and put them higher, and DFT didn't calculate them, so one may still be lower."]}, "run_times": {"this_property": ["Drawing of randomly displaced supercells: 2 s on 4 vCPUs (AMD EPYC).", "r²SCAN+rVV10 single point, 42 runs: from 9 s (33 atoms, 6 k-points) to 19 s (55 atoms, 4 k-points) on 4 vCPUs (AMD EPYC), summing to 10 min.", "r²SCAN+rVV10 single point, 90 runs: from 6 s (44 atoms, 2×2×2 k-mesh) to 15 s (55 atoms, 12 k-points) on 16 vCPUs, summing to 14 min.", "r²SCAN DFPT permittivity and Born charges with their ground state (11 atoms, 105 k-points, further k-points of its own for the field's response): 12 s on 16 vCPUs (AMD EPYC).", "phono3py and our own script, phonon Boltzmann transport with three-phonon scattering and randomly sampled four-phonon processes, after a fit of force constants to given forces (11 atoms, 770 three-phonon q-points): 16 min on 16 vCPUs (Intel Xeon).", "Together these used 8.7 vCPU-hours."]}}